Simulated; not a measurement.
{"formula": "Sc4Co2NiGa", "space_group": "R-3m", "property": "magnetocrystalline anisotropy and orbital moments", "method": {"name": "r²SCAN with spin–orbit coupling, in the projected form, by second variation, summed by tetrahedra", "program": "dft", "known_error": "On 20 ferromagnetic metals in our tests, given their measured structures and orders, it had the measured easy direction for 16 and the anisotropy constant within a factor of two for 10, but another order can reverse its sign. r²SCAN has no unique form for spins that can tilt. On 60 random magnets with small cells, in the DFT code but with smearing, older PAW data and coarser k-meshes, the spin–orbit part in its multicollinear form, which we trust less, differed from the projected form's by a median of 21%, and had the other sign for 6. In the projected form, second variation came within 10% of self-consistent runs for 56 of the 58 of those that had both."}, "notes": ["The anisotropy is for 0 K, and includes the dipolar energy. We haven't tested the orbital moments against measurements.", "An element's sites are numbered as they come in the structure.", "The remaining notes are on the crystal's structure and ground state.", "r²SCAN puts the magnetic metals Cr, Fe and Co too low in energy beside many of their compounds, so one that has been made can seem unstable, most of all where that element is among its competing phases.", "r²SCAN can give a metal moments that are too large, or that the real one lacks, and can choose the wrong order."], "structure": {"cell": {"a": 4.537, "c": 22.268}, "sites": [["Sc", "6c", 0, 0, 0.1215], ["Sc", "6c", 0, 0, 0.3723], ["Co", "6c", 0, 0, 0.2485], ["Ni", "3a", 0, 0, 0], ["Ga", "3b", 0, 0, 0.5]], "relaxed_in": "r²SCAN", "starting_structure": "a calculated one from the Alexandria database"}, "values": {"anisotropy_constant_MJ_per_m3": 0.029, "anisotropy_energy_meV_per_magnetic_atom": 0.008, "easy_axis": "c", "direction_is_clear_of_the_k_point_error": true, "spin_magnetisation_T": 0.17, "orbital_moments_μB": {"spins along c": {"Sc1": -0.005, "Sc2": -0.01, "Co": 0.054, "Ni": 0.035, "Ga": -0.002}, "spins along a": {"Sc1": -0.007, "Sc2": -0.006, "Co": 0.053, "Ni": 0.036, "Ga": -0.001}}}, "ground_state": {"method": "r²SCAN", "program": "dft", "energy_above_hull_meV_per_atom": 18, "magnetic_order": "ferromagnetic"}, "notes_on_the_results": {"notes": ["Spin–orbit coupling is added to the collinear state by second variation. In r²SCAN the spin moments within atomic spheres are Sc1 −0.22, Sc2 −0.19, Co 1.54, Ni 0.58, Ga 0.04 μB. The magnetic atoms are taken to be those of Co and Ni.", "The easy axis is c. Spins at right angles to it, along a, cost 0.0080 meV per magnetic atom more, so K = 0.0291 MJ/m³, to within about 0.0033 from the k-points and how they are summed.", "In meV per magnetic atom, the energy along a less that along c is made of +0.0076 from spin–orbit coupling in second variation with smearing, +0.0004 from removing the smearing and +0.0001 from the dipolar fields between the atoms (without a sample's shape). Half the change in each element's spin–orbit energy is Sc −0.0026, Co +0.0043, Ni +0.0040, Ga +0.0019. That splits what two elements cause together equally between them, and would add up to the first part if second order were exact.", "Orbital moments are means over a site's atoms, projected on orthogonalised (Löwdin) atomic orbitals, in second variation, and positive where parallel to the atom's spin.", "The anisotropy field 2|K|/M would be 0.44 T and the hardness 1.15, but no field, magnetic hardness or energy product is given as a value where μ₀M is under 0.2 T.", "The dipolar part is summed over the spin density of the run without spin–orbit coupling. It leaves out each atom's field on itself, taking an atom to be all the points that lie nearest to it.", "In its projected form, r²SCAN sees the spin density only along the direction that is being tested, so a tilt of the spins away from that direction has no exchange field.", "The finest k-mesh has 2,048 points. The directions' energies are summed on it by tetrahedra, which have no smearing but converge more slowly with the k-mesh. The density, the spin and orbital moments and the elements' shares have a Gaussian smearing of 0.1 eV. The PAW data and the cutoff, of 561 eV, are the defaults of the DFT code."]}, "run_times": {"this_property": ["r²SCAN single point (8 atoms, 256 k-points, spin-polarised): 35 s on 4 vCPUs (Intel Xeon).", "NumPy and SciPy, dipolar sum over the spin density: 7 s on 4 vCPUs (Intel Xeon).", "r²SCAN single point with force-theorem magnetic anisotropy, continued from the converged state (8 atoms, 256 k-points, 2,048-point k-mesh for the non-self-consistent bands, spin-polarised): 4.1 min on 4 vCPUs (Intel Xeon).", "Together these used 19 vCPU-minutes."]}}